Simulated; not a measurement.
{"formula": "KMnNpO6", "space_group": "P312", "property": "band gap", "method": {"name": "HSE06, without phonons or spin–orbit coupling, but for the values that name the coupling", "program": "dft", "known_error": "In our tests on 44 magnetic insulators of 3d metals, HSE06 missed the measured gap, mostly an edge of absorption, by 0.7 eV on average, and was usually too wide."}, "notes": ["Whether the gap is direct is judged in the zone of the magnetic cell, which is twice as large as the crystal's primitive cell and folds its bands.", "Excitations within a partly filled d shell can absorb light far below this gap.", "That is with the moments along c, and is only an estimate, since a magnet's band edges may be other states in the two methods.", "The remaining notes are on the crystal's structure and ground state.", "r²SCAN can choose the wrong magnetic order, or give one to a crystal that really has none."], "values": {"band_gap_eV": 2.9, "gap_type": "indirect", "least_direct_gap_eV": 2.94, "band_gap_with_spin_orbit_eV": 2.63}, "structure": {"cell": {"a": 5.236, "c": 5.912}, "sites": [["K", "1a", 0, 0, 0], ["Mn", "1d", "1/3", "2/3", 0.5], ["Np", "1f", "2/3", "1/3", 0.5], ["O", "6l", 0.0163, 0.3845, 0.6781]], "relaxed_in": "r²SCAN", "starting_structure": "a calculated one from the Alexandria database"}, "ground_state": {"method": "r²SCAN", "program": "dft", "energy_above_hull_meV_per_atom": 108, "band_gap_eV": 1.03, "band_gap_with_spin_orbit_eV": 0.76, "magnetic_order": "antiferromagnetic"}, "notes_on_the_results": {"notes": ["The gap with spin–orbit coupling is HSE06's, less the 0.27 eV that the coupling takes from the gap in r²SCAN on this structure."]}, "run_times": {"this_property": ["HSE06 single point (18 atoms, 32 k-points, spin-polarised): 8.6 min on 16 vCPUs (Intel Xeon)."]}}